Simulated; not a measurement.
{"step": "Al(CH3CH(CH2)CH3)(Cp)* → Al(CH3CH(CH2)CH3)* + (Cp)*", "abbreviations": {"CH3CH(CH2)CH3": "isobutyl, C4H9", "Cp": "cyclopentadienyl, C5H5"}, "face": "RuAl(100)", "about": "Part of a network of reactions for the thermal atomic layer deposition of RuAl on itself. The slab was cut from the crystal at rev-vdW-DF2's lattice (a = 2.993 Å), and is 8.8 Å thick, with its lowest 57% of atoms held and Al outermost. In rev-vdW-DF2 it had the lowest surface energy of 8 endings of 5 low-index faces that aren't polar, each in its smallest cell, at chemical potentials midway between those of the film's equilibria with its two neighbouring solids. In rev-vdW-DF2's tests of this slab with Cl, CO and an adatom, a finer k-mesh than the energies' moved an energy of adsorption by up to 0.02 eV (0.9%), a wider cell (where the site was the same) by 0.02 eV (0.9%), and more held layers by 0.02 eV (1.2%), where the percentages are of those energies' mean size.", "method": "Plane-wave PAW DFT in our DFT code. rev-vdW-DF2 made the structures and vibrations, from starts that learned potentials proposed, and r²SCAN+rVV10, optB88-vdW and RPBE are single points on those structures. optB88-vdW is close kin to rev-vdW-DF2, so their agreement shows little, and RPBE has no dispersion, so it binds large fragments too weakly. A star marks what is adsorbed. Each fragment is alone in its cell on a clean face, where a film that grows is crowded and rough. Energies are electronic, with no zero-point energy unless they say so. The slab is Al72Ru54, with its lowest 72 atoms held, in a cell of 1.61 nm² by 30 Å, with a dipole correction. Its k-mesh is 2×2 shifted for structures and 3×3 for energies, which are extrapolated from a Gaussian smearing of 0.2 eV. Each energy had a search for lower electronic states. rev-vdW-DF2's also tested for a magnet, and the other methods have spin only where it found one. Wavenumbers are with the slab held still, so by the reduced mass the stretch of a bond to one of its atoms is too low, by up to about half where that atom is much the lighter. Reactants and products are each at their lowest found, and apart, from runs that aren't among those timed here. Atoms count as bonded within 1.22 times the sum of their covalent radii plus 0.1 Å, and hollows of different stacking aren't told apart.", "search": "The learned potential PET-MAD began 32 scans, and refined the lowest, which it also tried at 24 other places. Another learned potential climbed from 32 copies of the lowest tops. DFT tried 4 of the lowest paths, and a lower one may exist. Moves between sites and conformers are taken to be faster than the step. One calculator jumped between all these structures, which is the likely cause of any warning on its trajectory's energy.", "known_errors": ["Against 15 barriers of small molecules on Ru, Rh, Ir and NiAl, derived from measurements (three are those of functionals that match molecular beams, one of them RPBE), the mean absolute error was 0.41 eV (46% of the mean size) in rev-vdW-DF2, 0.50 (55%) in r²SCAN+rVV10, 0.35 (39%) in optB88-vdW and 0.16 (18%) in RPBE. On average rev-vdW-DF2 put the 7 from the gas 0.56 eV (77%) too low, the 5 splittings on the surface 0.29 eV (31%) too low and the 3 recombinations 0.28 eV (22%) too high. In rev-vdW-DF2, 29 differences between them of over 0.2 eV (0.87 on average) were 58% off, and 86% had the right sign. So rev-vdW-DF2 missed our pass mark (0.2 eV and 25%, with differences under 50% off and 85% right in sign). RPBE met it. Trends between faces are barely tested. No measured case had a halogen, a precursor or a large ligand, or was on Mo or a silicide.", "In all 26 whole reactions that were checked against tabulated enthalpies (of metal halides, carbonyls and RuO₄), all four methods put the way from the gaseous precursor to the film too far uphill, by a mean 1.6 to 1.9 eV a molecule (47% to 57% of the mean size). Their spread doesn't show this error, and how it's shared among the steps is unknown.", "A random 162 steps were searched again on PET-MAD alone, about three times as hard and from another seed. In rev-vdW-DF2 its top was over 0.1 eV lower (about 14% of a typical barrier) in 24, and that much higher in 11. Only 10 of the lower ones were converged saddles that lead to the products, and those were at most 0.5 eV lower.", "As a test of the program alone, VASP made r²SCAN+rVV10 single points on the same structures for 1099 steps of smaller fragments without spin. Its barriers differed from our DFT code's by a mean 0.004 eV (0.6% of their mean size), and by at most 0.03."], "outcome": "The top is a saddle that was converged on DFT's forces, with a negative curvature along its mode. DFT relaxations from its two sides gave the structures before and after it. Those could stop at 0.05 eV/Å, so either may be a shelf and no true minimum.", "top_above_the_reactants_eV": {"rev-vdW-DF2": 0.62, "r²SCAN+rVV10": 0.82, "optB88-vdW": 0.61, "RPBE": 0.47, "range": "0.35 eV, 56% of their mean size (0.21 eV without RPBE)"}, "reaction_energy_eV": {"rev-vdW-DF2": 0.39, "r²SCAN+rVV10": 0.61, "optB88-vdW": 0.39, "RPBE": 0.08, "range": "0.53 eV, 144% of their mean size (0.22 eV without RPBE)", "signs": "agree"}, "rates": {"about": "By transition-state theory, at kT/h over the highest in free energy of the top and the two sides, with no tunnelling, diffusion or count of equivalent paths. Where two fragments meet, a constant is per site, and is to be multiplied by both coverages. The adsorbate's atoms vibrate harmonically on a rigid slab, with imaginary modes and those under 50 cm⁻¹ raised to that, which understates the entropy of what is loosely bound.", "°C": [200, 300, 400], "forward": {"rev-vdW-DF2_zero_point_change_to_the_top_eV": -0.02, "rev-vdW-DF2_prefactor_over_the_top_at_300_°C_per_s": "5.9e+13", "log10_rate_constant_per_s": {"rev-vdW-DF2": [7.3, 8.5, 9.3], "r²SCAN+rVV10": [5.2, 6.8, 7.9], "optB88-vdW": [7.5, 8.6, 9.5], "RPBE": [8.9, 9.8, 10.5], "range": [3.7, 3.0, 2.6], "range_without_RPBE": [2.3, 1.8, 1.6]}}, "backward": {"rev-vdW-DF2_zero_point_change_to_the_top_eV": -0.02, "rev-vdW-DF2_prefactor_over_the_top_at_300_°C_per_s": "7.6e+11", "log10_rate_constant_per_s": {"rev-vdW-DF2": [9.7, 10.0, 10.3], "r²SCAN+rVV10": [9.9, 10.3, 10.5], "optB88-vdW": [9.8, 10.2, 10.5], "RPBE": [8.0, 8.7, 9.2], "range": [1.9, 1.6, 1.3], "range_without_RPBE": [0.2, 0.3, 0.2]}}}, "in_rev-vdW-DF2": {"apart": {"Al(CH3CH(CH2)CH3)(Cp)*": "Al to 4 Al and 1 Ru; C to 1 Al (×4)", "Al(CH3CH(CH2)CH3)*": "Al to 4 Al and 1 Ru; C to 1 Al", "(Cp)*": "C to 1 Al"}, "along_the_path": {"before": {"eV_against_the_top_on_the_structures_mesh": -0.23, "parting_Al1–C15_Å": 2.36, "bonded": "Al to 3 Al and 1 Ru; C to 1 Al (×3)"}, "top": {"eV_against_the_top_on_the_structures_mesh": 0.0, "parting_Al1–C15_Å": 2.83, "bonded": "Al to 4 Al and 1 Ru; C to 1 Al (×3)"}, "after": {"eV_against_the_top_on_the_structures_mesh": -0.1, "parting_Al1–C15_Å": 3.21, "bonded": "Al to 4 Al and 1 Ru; C to 1 Al"}}, "at_the_top": {"bonds_to_the_slab_Å": {"Al1–Al(s)": [2.55, 2.66, 2.89, 2.94], "Al1–Ru(s)": [2.58], "C15–Al(s)": [2.2], "C17–Al(s)": [2.49], "C23–Al(s)": [2.38]}, "own_bonds_Å": {"Al1–C2": 2.0, "C2–C5": 1.54, "C5–C7": 1.53, "C5–C11": 1.53, "C15–C17": 1.49, "C17–C19": 1.42, "C19–C21": 1.41, "C15–C23": 1.5, "C21–C23": 1.43}, "bader_charge_e": -0.93, "bader_charges_e": {"Al1": 1.05, "C2": -0.67, "C5": 0.08, "C7": 0.02, "C11": 0.01, "C15": -0.51, "C17": -0.28, "C19": -0.1, "C21": -0.12, "C23": -0.34}, "work_function_eV": {"clean": 3.39, "with_it": 3.46}, "d_band_centre_of_the_bonded_atoms_when_clean_eV": -1.23, "largest_move_of_a_slab_atom_Å": 0.33, "wavenumbers_cm-1": "172i 18 44 71 79 86 99 111 117 161 174 201 210 244 246 279 351 369 416 514 541 594 615 634 682 726 766 800 801 833 850 897 927 936 941 947 993 1027 1040 1045 1056 1142 1154 1172 1180 1229 1295 1307 1319 1344 1362 1374 1382 1384 1425 1435 1446 1449 2829 2883 2902 2919 2924 2942 2962 2985 2990 2996 3063 3078 3094 3111", "structure_Å": "Al1 0.00 0.00 1.65; C2 -0.75 0.73 3.35; H3 -0.36 0.15 4.21; H4 -0.26 1.73 3.44; C5 -2.27 0.90 3.50; H6 -2.65 1.43 2.60; C7 -2.63 1.77 4.71; H8 -2.16 2.76 4.64; H9 -3.72 1.92 4.79; H10 -2.28 1.30 5.64; C11 -2.98 -0.45 3.59; H12 -2.78 -1.07 2.69; H13 -2.64 -1.02 4.47; H14 -4.08 -0.33 3.67; C15 -0.26 -2.74 2.29; H16 -0.32 -1.98 3.08; C17 0.94 -3.61 2.36; H18 1.92 -3.22 2.65; C19 0.52 -4.95 2.57; H20 1.19 -5.80 2.74; C21 -0.88 -5.01 2.54; H22 -1.48 -5.91 2.71; C23 -1.41 -3.70 2.31; H24 -2.40 -3.40 2.68; Ru(s) -0.21 0.09 -0.93; Al(s) -0.23 2.36 0.00; Al(s) 2.08 0.09 0.18; Al(s) -2.44 0.11 0.01; Al(s) -0.23 -2.19 0.16; Al(s) 1.83 -4.08 0.08; Al(s) -2.26 -4.09 0.11"}}, "notes": ["Whatever has over nine atoms other than H is in a wider cell than the rest. Each energy is taken against its own cell's clean slab."], "run_times": ["a search for a fragment's poses with the learned potential PET-MAD (150 atoms): 1,267 s on 16 vCPUs (Intel Xeon).", "a search for a step's saddles with the learned potential PET-MAD (150 atoms): 4,474 s on 16 vCPUs (Intel Xeon).", "rev-vdW-DF2 search for a saddle and its ends in our DFT code, with the learned potential PET-MAD choosing the steps, 2 runs (150 atoms): 1,173 to 7,057 s each on 16 vCPUs (AMD EPYC, Intel Xeon).", "rev-vdW-DF2 relaxation of a slab in our DFT code (126 atoms): 84 s on 16 vCPUs (AMD EPYC).", "rev-vdW-DF2 single point on a slab in our DFT code, with a search for lower electronic states, 2 runs (126 atoms): 59 to 556 s each on 16 vCPUs (AMD EPYC).", "r²SCAN+rVV10 single point on a slab in our DFT code, with a search for lower electronic states, 2 runs (126 to 150 atoms): 271 to 273 s each on 16 vCPUs (AMD EPYC).", "optB88-vdW single point on a slab in our DFT code, with a search for lower electronic states, 2 runs (126 to 150 atoms): 100 to 130 s each on 16 vCPUs (AMD EPYC, Intel Xeon).", "RPBE single point on a slab in our DFT code, with a search for lower electronic states, 2 runs (126 to 150 atoms): 68 to 276 s each on 16 vCPUs (AMD EPYC, Intel Xeon).", "searches for saddles and their ends with a learned potential, and not DFT (150 atoms): 32 s on one shared H100.", "a run of our DFT code that needed more memory (150 atoms): 397 s on 16 vCPUs (AMD EPYC).", "rev-vdW-DF2 single point on a slab in our DFT code, with a search for lower electronic states (150 atoms): 495 s on 32 vCPUs (Intel Xeon).", "rev-vdW-DF2 force constants of an adsorbate by finite differences in our DFT code, 4 runs (150 atoms): 1,392 to 4,205 s each on 16 vCPUs (Intel Xeon)."]}